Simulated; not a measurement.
{"material": "amorphous C₃₄Si₃₀N₁₉H₁₇ at 2.119 g/cm³", "nominal_atomic_percent": {"C": 34.0, "H": 17.0, "N": 19.0, "Si": 30.0}, "how_its_cells_were_made": "Learned potentials (NEPs) cooled 6 melts of about 113 atoms (starting temperature 3800 to 4000 K) at 8.2 to 8.8 K/ps, at the stated density. Of several coolings of each, the amorphous one of lowest energy was annealed by the learned potential PET-MAD. The amorphous ones were 6 from NEP89. VASP, in r²SCAN+rVV10 without spin, then relaxed each glass's atoms at 0 K. Springs hindered gas molecules from forming while it was hot. The density is an input. So fast a quench leaves far more dangling bonds than a real film has, and the composition may really crystallise or unmix.", "cell": "Number 2 of 6. One cell's values scatter about the glass's.", "atoms_in_the_cell": {"C": 39, "H": 20, "N": 22, "Si": 34}, "structure": {"method": "A learned potential's quench, last relaxed in r²SCAN+rVV10 by our DFT code.", "cubic_cell_side_angstrom": 11.114, "positions_angstrom": {"C": [[8.02, 7.47, 4.59], [9.66, 5.6, 2.11], [4.8, 7.86, 4.67], [8.01, 6.12, 4.61], [4.4, 2.4, 10.07], [1.32, 0.07, 10.83], [5.4, 8.66, 3.71], [3.83, 6.96, 4.26], [3.92, 4.46, 1.13], [10.12, 1.52, 8.82], [9.38, 4.56, 9.84], [7.86, 7.95, 1.32], [3.83, 1.2, 4.79], [11.04, 1.72, 1.94], [0.4, 6.7, 4.09], [10.89, 5.74, 4.79], [9.17, 1.44, 7.67], [1.45, 3.05, 10.85], [7.94, 8.73, 4.89], [4.7, 3.09, 8.94], [3.35, 6.75, 2.94], [3.42, 7.57, 1.82], [5.03, 5.05, 0.68], [1.35, 5.65, 1.35], [10.69, 4.88, 9.73], [3.24, 2.1, 6.04], [8.28, 7.38, 7.27], [9.57, 7.61, 9.29], [3.31, 6.39, 9.95], [1.42, 10.01, 10.53], [10.97, 8.48, 1.53], [8.74, 4.43, 0.03], [8.71, 6.94, 8.49], [5.06, 7.98, 6.14], [9.98, 1.35, 10.16], [9.79, 4.38, 1.13], [3.92, 6.01, 8.95], [4.58, 10.56, 11.08], [10.34, 8.11, 10.13]], "H": [[5.62, 4.62, 10.99], [8.08, 5.33, 0.12], [3.88, 10.1, 10.39], [0.81, 9.64, 3.91], [0.04, 5.08, 8.77], [11.1, 5.56, 5.84], [0.2, 9.24, 2.23], [2.21, 4.85, 6.12], [5.37, 6.01, 1.05], [8.02, 3.61, 0.04], [4.16, 7.73, 6.72], [11.11, 1.85, 8.49], [0.67, 2.49, 2.18], [5.4, 8.98, 6.44], [5.84, 7.3, 6.48], [3.37, 6.35, 5.04], [6.91, 5.42, 2.21], [1.13, 7.35, 4.58], [3.1, 9.55, 5.12], [1.51, 3.12, 9.75]], "N": [[7.08, 0.97, 9.73], [4.69, 4.2, 6.54], [6.08, 1.4, 6.79], [5.4, 9.53, 0.7], [0.15, 3.04, 6.51], [7.46, 10.23, 7.38], [3.8, 10.45, 2.71], [8.87, 4.61, 6.94], [7.16, 10.54, 2.64], [1.18, 10.57, 3.78], [8.42, 10.2, 0.25], [3.08, 1.86, 1.81], [6.68, 5.21, 7.95], [9.82, 0.83, 4.64], [1.32, 1.97, 4.25], [5.69, 1.29, 1.26], [10.11, 9.76, 6.65], [6.99, 1.73, 4.04], [9.12, 3.36, 3.54], [0.76, 0.38, 6.6], [8.28, 1.7, 1.34], [3.13, 3.97, 3.81]], "Si": [[7.4, 0.68, 7.92], [2.9, 10.69, 4.19], [8.62, 2.16, 4.66], [6.66, 9.89, 4.14], [9.58, 3.04, 6.62], [8.44, 0.77, 10.91], [5.84, 0.86, 5.11], [5.57, 0.98, 10.6], [0.81, 8.42, 11.04], [3.21, 2.94, 0.4], [9.33, 8.77, 0.65], [0.39, 4.52, 0.25], [9.51, 2.74, 1.97], [1.32, 1.92, 6.03], [9.44, 5.02, 3.87], [2.88, 2.27, 3.52], [7.02, 1.13, 2.36], [0.38, 1.56, 0.13], [0.72, 9.77, 7.01], [8.01, 6.39, 1.99], [2.82, 5.07, 2.49], [7.66, 5.75, 6.4], [4.5, 8.98, 2.12], [8.49, 9.15, 6.68], [4.76, 2.47, 7.13], [10.14, 0.37, 6.33], [3.27, 3.98, 5.57], [8.32, 5.08, 8.51], [0.18, 0.87, 3.61], [0.04, 6.72, 2.25], [7.07, 9.56, 1.2], [5.02, 4.82, 8.11], [2.43, 6.86, 0.37], [4.13, 0.51, 1.52]]}}, "density": {"method": "It's an input.", "g_per_cm3": 2.12}, "pressure": {"method": "The static pressure at that density, in r²SCAN+rVV10 by our DFT code.", "known_error": "It was within 1.5 GPa of VASP's in 19 films. It depends on the quench, and isn't a prediction of a deposited film's stress.", "gpa": -0.4}, "thermal_conductivity": {"method": "Calculated by the harmonic theory of Allen and Feldman, in r²SCAN+rVV10 without spin, by our plane-wave PAW DFT code. That relaxed the cell's atoms again at its volume, to 0.003 eV/Å, and found its force constants by perturbation theory, at 500 eV and the k-point (¼, ¼, ¼). They were interpolated to 4×4×4 wavevectors. The long-ranged forces of the Born charges are left out in this cell, where the filled and empty levels at that k-point, which may be a defect's, lie within 0.5 eV, and the levels there are smeared by 0.05 eV. A mode's diffusivity sums its couplings to the others by the heat flux, and we gave that sum's delta function a Gaussian's standard deviation of 1.8 meV, which is four spacings of the lower half of the modes. The modes have Bose–Einstein statistics, and the structure is frozen at every temperature. Anharmonicity, the long free paths of sound waves, any electrons' heat and a film's interfaces are left out.", "known_error": "It failed its check, and can read far too low. For 17 films of silicon nitride, silicon and carbon at room temperature, it gave a median 0.7 of the measured value, and 0.4 to 1.0 for eight in ten. It told them apart no better than one constant does. Hydrogenated silicon came out at a third of the measured value, and a bulk diamond-like carbon at under a tenth. Three carbon films read 0.8 to 1.5 at room temperature, and 0.4 to 0.9 at 100 K.", "at_300_k_w_per_m_k": 0.774, "along_x_y_and_z_at_300_k_w_per_m_k": [0.771, 0.767, 0.784], "by_temperature_w_per_m_k": {"100 K": 0.341, "150 K": 0.508, "200 K": 0.629, "250 K": 0.714, "300 K": 0.774, "400 K": 0.849, "500 K": 0.891, "600 K": 0.916}}, "run_times": ["r²SCAN+rVV10 relaxation, perturbation theory and Allen–Feldman sums in our DFT code (115 atoms): 631 s on 16 vCPUs (AMD EPYC)."]}